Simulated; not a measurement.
{"formula": "Ga2GeS", "space_group": "I-42d", "property": "relaxed structure and formation energy", "method": {"name": "r²SCAN", "program": "dft", "known_error": "On compounds other than oxides and halides in our tests, it missed measured formation enthalpies by 0.06 eV per atom and volumes by 1.6% on average."}, "notes": ["A learned potential took the relaxation's first steps, and DFT finished it. No distortion of lower symmetry was looked for, except any that an order of spins or orbitals brings, so the crystal may be unstable against one.", "The hull is built from a list of measured and predicted phases of these elements, in the same method. Most of those were relaxed by a learned potential and then loosely by DFT, which in a few left the potential's cell as it was.", "Our list of phases has no other structure of this formula, so none was compared.", "The gap in r²SCAN is typically 20 to 30% too narrow, by our tests."], "values": {"formation_energy_eV_per_atom": -0.378, "energy_above_hull_meV_per_atom": 11, "cohesive_energy_eV_per_atom": 3.51, "band_gap_eV": 1.18, "gap_is_direct": true, "least_direct_gap_eV": 1.18, "density_g_per_cm3": 4.59, "volume_Å3_per_atom": 22.06, "magnetic_order": "none", "dimensions_of_bonding": 3, "is_polar": false, "nearest_neighbours_Å": {"Ga–Ge": 2.41, "Ga–S": 2.45}, "neighbours": {"Ga": "2 Ge at 2.41 Å and 2 S at 2.45 Å", "Ge": "4 Ga at 2.41 Å [tetrahedron]", "S": "4 Ga at 2.45 Å [SGa₄ tetrahedron]"}, "shortest_distances_of_other_pairs_Å": {"Ga–Ga": 3.9, "Ge–Ge": 3.98}, "lowest_mixture_of_other_formulas": [{"formula": "GaS", "space_group": "P6_3/mmc", "share_of_atoms": 0.5, "formation_energy_eV_per_atom": -0.777, "structure_is_from": "the Materials Project"}, {"formula": "Ga", "share_of_atoms": 0.25}, {"formula": "Ge", "share_of_atoms": 0.25}], "energy_above_that_mixture_meV_per_atom": 11}, "structure": {"cell": {"a": 5.581, "c": 11.332}, "sites": [["Ga", "8d", 0.2439, 0.25, 0.125], ["Ge", "4a", 0, 0, 0], ["S", "4b", 0, 0, 0.5]], "relaxed_in": "r²SCAN", "before_relaxation": {"source": "a calculated one from the Alexandria database", "space_group": "I-42d", "cell": {"a": 5.657, "c": 11.476}, "sites": [["Ga", "8d", 0.2448, 0.25, 0.125], ["Ge", "4a", 0, 0, 0], ["S", "4b", 0, 0, 0.5]]}}, "notes_on_the_results": {"notes": ["The formation energy is relative to α-Ga, diamond Ge and orthorhombic S₈.", "The relaxed crystal is itself among the listed phases, one from Alexandria.", "No moments survive from a start with parallel spins.", "The band gap is direct, at Γ."]}, "run_times": {"relaxation_and_ground_state": ["The learned potential PET-MAD, first guess at the structure, which DFT may not use (8 atoms): 12 s on 4 vCPUs (AMD EPYC).", "r²SCAN single point, 2 runs (8 atoms): 22 s (245 k-points) and 23 s (75 k-points, spin-polarised) on 4 vCPUs (Intel Xeon).", "r²SCAN relaxation (8 atoms, 75 k-points, 4 steps): 15 s on 4 vCPUs (AMD EPYC).", "r²SCAN single point with band energies, 2 runs (8 atoms, 75 k-points): 7 s (bands at 20 k-points) and 22 s (bands at 38 k-points) on 4 vCPUs.", "Together these used 6.7 vCPU-minutes."]}}